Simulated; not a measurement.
{"formula": "KF", "space_group": "Fm-3m", "property": "the electronic permittivity and Born charges in a chosen functional, on the same structure", "method": {"name": "the electrons' response, starting from the crystal as relaxed in r²SCAN", "program": "our DFT code", "settings": {"functional": "r2scan"}, "run_in": "r²SCAN", "as_run": ["Our DFT code calculated the response to a field by perturbation theory in r²SCAN, on the structure from r²SCAN."], "by_quantity": ["birefringence: r²SCAN, on the structure from r²SCAN, of the electrons alone, at long wavelengths; in size", "electronic permittivity: r²SCAN, on the structure from r²SCAN", "refractive index: r²SCAN, on the structure from r²SCAN, of the electrons alone, at long wavelengths"], "in_general": "Perturbation theory in the chosen functional, with no U, gives the electrons' response to a uniform field, with local fields and exchange and correlation. The structure and magnetic order stay the ground state's, so a difference between functionals is the electrons' alone. Against about 20 crystals' measurements, the mean permittivity in PBEsol was typically 10% high, in r²SCAN 4% high and in HSE06 2% off, more at narrow gaps. Our DFT code, or in a repeat VASP, gives the permittivity and the Born charges, and our own scripts impose the crystal's symmetry and the charges' sum rule, and take square roots for the indices."}, "notes": ["Our DFT code calculated the response to a field by perturbation theory in r²SCAN, on the structure from r²SCAN."], "values": {"electronic_permittivity_in_r²SCAN": 1.94, "refractive_index_in_r²SCAN": 1.391, "birefringence_in_r²SCAN": 0}, "structure": {"cell": {"a": 5.318}, "sites": [["K", "4a", 0, 0, 0], ["F", "4b", 0.5, 0.5, 0.5]], "relaxed_in": "r²SCAN", "starting_structure": "a measured one from the Crystallography Open Database"}, "notes_on_the_results": {"notes": ["Electronic permittivity ε∞, with the ions held: 1.94. Well below the gap and above the vibrations, the mean gives a refractive index of 1.391.", "Born charges in e, as means over directions: K +1.13, F −1.13."]}, "run_times": {"this_calculation": ["Our DFT code, r²SCAN single point (2 atoms, 6×6×6 k-mesh): 1 s on 4 vCPUs (Intel Xeon).", "Our DFT code, r²SCAN DFPT permittivity and Born charges with their ground state (2 atoms, 6×6×6 k-mesh): 3 s on 4 vCPUs (Intel Xeon).", "Together these used 16 vCPU-seconds."]}}